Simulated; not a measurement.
{"formula": "CsBeCl3", "space_group": "C2/m", "property": "phonon spectrum", "method": {"name": "harmonic phonons by finite displacements in r²SCAN+rVV10", "program": "The DFT code for the forces and phonopy 4.13 for the interpolation, with our own scripts for the force constants and sums", "known_error": "In our tests of r²SCAN on insulators without moments, the highest optical frequency at Γ, without any longitudinal shift, was typically 1.3% from the measured one (91 crystals) and the entropy at 298 K 1.2% (62), with nine in ten within about 6 and 4%, but one soft polar mode was 30% too low."}, "notes": ["The force constants are from frozen waves at 6 distinct wavevectors, on a superlattice that is at least 11 Å across.", "The LO–TO splitting is from Born charges and ε∞ found by perturbation theory with r²SCAN.", "The optical frequencies at Γ are without the shift of the longitudinal modes.", "The sums over the modes are given whether or not the crystal survives to each temperature, and leave out anharmonicity and thermal expansion.", "An instability between the calculated wavevectors could be missed, as could a weak one to a uniform strain.", "The Debye temperature is that of a Debye spectrum with the same mean frequency, and can lie far from the usual one, which rests on the sound waves.", "The dispersion's lines are in the reciprocal axes of the conventional cell, and run from Γ up to the wave that doubles the primitive cell. A point with * is interpolated, which is least sure for the lowest branches, and can make a real mode imaginary. At ζ = 0 the longitudinal modes have their shift for that direction.", "Wavevectors q are in the reciprocal axes of the conventional cell.", "The remaining notes are on the crystal's structure and ground state.", "The gap of a halide in r²SCAN+rVV10 is typically 25 to 35% too narrow, by our tests."], "values": {"has_imaginary_modes": false, "highest_frequency_cm-1": 669, "optical_frequencies_at_gamma_cm-1": [39, 51, 57, 68, 77, 80, 81, 84, 85, 95, 116, 139, 153, 158, 165, 178, 209, 210, 236, 299, 313, 349, 518, 524, 607, 612, 624], "highest_longitudinal_frequency_at_gamma_cm-1": 669, "frequencies_at_zone_boundary_cm-1": {"q = (1/2, 1/2, 0)": [29, 30, 39, 49, 53, 65, 68, 72, 79, 80, 82, 90, 94, 122, 137, 151, 158, 169, 182, 208, 209, 237, 299, 312, 349, 516, 558, 607, 626, 626], "q = (0, 0, 1/2)": [33, 35, 43, 48, 58, 67, 68, 72, 72, 78, 80, 90, 95, 101, 137, 147, 161, 166, 177, 210, 211, 238, 299, 314, 348, 512, 533, 604, 620, 645], "q = (1, 0, 1/2)": [35, 42, 48, 51, 53, 56, 72, 74, 81, 82, 88, 93, 93, 112, 139, 144, 162, 167, 178, 210, 210, 241, 297, 311, 348, 517, 525, 614, 617, 634], "q = (1, 0, 0)": [35, 43, 47, 53, 56, 68, 68, 69, 73, 82, 87, 89, 94, 123, 143, 150, 159, 166, 180, 208, 208, 239, 298, 311, 348, 521, 531, 603, 623, 646], "q = (1/2, 1/2, 1/2)": [36, 40, 41, 45, 55, 65, 67, 71, 81, 87, 88, 89, 89, 107, 132, 144, 161, 170, 181, 209, 212, 238, 299, 312, 348, 515, 535, 607, 627, 630]}, "dispersion_cm-1": {"(ζ, 0, 0)": {"ζ = 0": [0, 0, 0, 39, 51, 57, 74, 77, 80, 84, 85, 85, 108, 116, 139, 153, 159, 165, 178, 209, 210, 236, 299, 313, 349, 518, 538, 607, 612, 649], "ζ = 1/2*": [22, 27, 40, 50, 50, 55, 72, 73, 74, 84, 87, 89, 101, 120, 141, 152, 159, 165, 179, 208, 209, 238, 299, 312, 348, 525, 529, 608, 615, 648], "ζ = 1": [35, 43, 47, 53, 56, 68, 68, 69, 73, 82, 87, 89, 94, 123, 143, 150, 159, 166, 180, 208, 208, 239, 298, 311, 348, 521, 531, 603, 623, 646]}, "(0, ζ, 0)": {"ζ = 0": [0, 0, 0, 39, 51, 57, 68, 77, 81, 84, 85, 95, 97, 116, 139, 153, 158, 165, 181, 209, 210, 236, 299, 313, 349, 524, 584, 607, 612, 624], "ζ = 1/2*": [25, 37, 42, 51, 53, 58, 65, 70, 81, 83, 84, 88, 93, 121, 139, 151, 157, 168, 182, 207, 209, 237, 298, 312, 348, 523, 558, 614, 618, 627], "ζ = 1": [35, 43, 47, 53, 56, 68, 68, 69, 73, 82, 87, 89, 94, 123, 143, 150, 159, 166, 180, 208, 208, 239, 298, 311, 348, 521, 531, 603, 623, 646]}, "(0, 0, ζ)": {"ζ = 0": [0, 0, 0, 39, 51, 57, 68, 77, 80, 84, 85, 86, 108, 116, 139, 153, 159, 165, 178, 209, 210, 236, 299, 313, 349, 518, 533, 607, 612, 650], "ζ = 1/4*": [21, 22, 40, 43, 50, 57, 69, 73, 78, 82, 84, 86, 102, 110, 139, 150, 161, 166, 178, 210, 210, 237, 299, 314, 349, 515, 533, 605, 616, 648], "ζ = 1/2": [33, 35, 43, 48, 58, 67, 68, 72, 72, 78, 80, 90, 95, 101, 137, 147, 161, 166, 177, 210, 211, 238, 299, 314, 348, 512, 533, 604, 620, 645]}}, "density_of_states": {"bin_width_cm-1": 40, "percent_of_modes": [6, 23, 16, 9, 8, 10, 0, 7, 3, 0, 0, 0, 2, 5, 0, 9, 1]}, "mean_frequency_cm-1": 209, "mean_frequency_by_element_cm-1": {"Cs": 56, "Be": 498, "Cl": 164}, "debye_temperature_of_the_mean_frequency_K": 402, "widest_gap_cm-1": 163, "branch_groups": [{"branches": 14, "range_cm-1": [0, 123], "kinetic_energy_percent": {"Cl": 55, "Cs": 42}}, {"branches": 5, "range_cm-1": [132, 182], "kinetic_energy_percent": {"Cl": 95}}, {"branches": 2, "range_cm-1": [207, 212], "kinetic_energy_percent": {"Cl": 96}}, {"branches": 1, "range_cm-1": [236, 243], "kinetic_energy_percent": {"Cl": 93}}, {"branches": 1, "range_cm-1": [297, 299], "kinetic_energy_percent": {"Cl": 98}}, {"branches": 1, "range_cm-1": [311, 314], "kinetic_energy_percent": {"Cl": 100}}, {"branches": 1, "range_cm-1": [348, 349], "kinetic_energy_percent": {"Be": 93}}, {"branches": 2, "range_cm-1": [512, 584], "kinetic_energy_percent": {"Be": 87, "Cl": 13}}, {"branches": 3, "range_cm-1": [603, 669], "kinetic_energy_percent": {"Be": 89, "Cl": 11}}], "zero_point_energy_meV_per_atom": 39.0, "vibrational_free_energy_meV_per_atom": {"50 K": 38, "100 K": 32, "200 K": 9, "298 K": -24, "600 K": -164, "1000 K": -409}, "vibrational_entropy_J_per_K_mol_atoms": {"50 K": 6.8, "100 K": 15.4, "200 K": 27.6, "298 K": 36.0, "600 K": 52.3, "1000 K": 64.7}, "isochoric_heat_capacity_J_per_K_mol_atoms": {"50 K": 9.6, "100 K": 15.2, "200 K": 19.9, "298 K": 22.0, "600 K": 24.1, "1000 K": 24.6}, "isochoric_specific_heat_at_298_K_J_per_g_K": 0.444, "mean_on_site_force_constant_N_per_m": {"Cs": 29, "Be": 146, "Cl": 82}, "rms_displacement_along_one_axis_at_298_K_Å": {"Cs": 0.168, "Be": 0.151, "Cl": 0.168}, "rms_displacement_along_one_axis_at_0_K_Å": {"Cs": 0.051, "Be": 0.074, "Cl": 0.066}, "rms_displacement_by_axis_at_298_K_Å": {"Cs": {"a": 0.167, "b": 0.172, "c": 0.163}, "Be": {"a": 0.154, "b": 0.137, "c": 0.16}, "Cl": {"a": 0.173, "b": 0.158, "c": 0.173}}}, "structure": {"cell": {"a": 11.082, "b": 8.97, "c": 5.521, "beta": 89.58}, "sites": [["Cs", "4i", 0.1764, 0, 0.7124], ["Be", "4g", 0, 0.3457, 0], ["Cl", "4i", 0.3976, 0, 0.1962], ["Cl", "8j", 0.1021, 0.2233, 0.2152]], "relaxed_in": "r²SCAN+rVV10", "starting_structure": "a calculated one from the Open Quantum Materials Database"}, "ground_state": {"method": "r²SCAN+rVV10", "program": "dft", "energy_above_hull_meV_per_atom": 0, "magnetic_order": "none"}, "notes_on_the_results": {"notes": ["The zone's boundary is listed only where a wave doubles the cell. The softest mode there has 66% of its kinetic energy on Cs and 33% on Cl.", "The remaining notes are on the crystal's structure and ground state.", "An estimate puts this formula's other structure higher. It rests on a stored DFT result in the DFT code's r²SCAN, shifted by a fit to the scale of the DFT code's r²SCAN+rVV10. Only the shift depends on a structure that a learned potential relaxed."]}, "run_times": {"this_property": ["r²SCAN+rVV10 single point, 19 runs (10 atoms, 48 k-points): 15 to 33 s each on 4 vCPUs (Intel Xeon), summing to 7.5 min.", "r²SCAN+rVV10 single point, 58 runs (20 atoms, 24 k-points): 5 to 21 s each on 16 vCPUs, summing to 12 min.", "r²SCAN DFPT permittivity and Born charges with their ground state (10 atoms, 30 k-points, further k-points of its own for the field's response): 13 s on 16 vCPUs (Intel Xeon).", "phonopy, phonon spectrum and thermal properties from given force constants (10 atoms): 3 s on 4 vCPUs (Intel Xeon).", "phonopy, phonon density of states from given force constants (10 atoms): 2 s on 4 vCPUs (Intel Xeon).", "phonopy, phonon dispersion from given force constants (10 atoms): 2 s on 4 vCPUs (Intel Xeon).", "Together these used 3.6 vCPU-hours."]}}